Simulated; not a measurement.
{"formula": "AgF2", "space_group": "Pbcn", "property": "lattice thermal conductivity", "of": {"temperature_K": 300}, "method": {"name": "the phonons' Boltzmann equation with three-phonon, four-phonon and isotope scattering but none by spins, and wave-like tunnelling between branches, on forces from r²SCAN+rVV10", "program": "The DFT code, phono3py 4.13 and FourPhonon 1.3, with our own scripts for the force constants", "known_error": "In our test of r²SCAN near 300 K on 7 crystals with such strongly damped phonons, it was typically a factor of 1.4 from the measured value, and mostly too low. None of those was a metal or a magnet, or held hydrogen."}, "notes": ["The conductivity is a mean over directions, for the perfect lattice as it is at 0 K, whether or not that survives to this temperature.", "The force constants were fitted to the forces in 58 randomly displaced supercells, with Born charges found by perturbation theory with PBEsol+U, on the crystal as relaxed in that, with a U of 5 eV on Ag.", "The forces are those of the antiferromagnetic state that was calculated, at 0 K. Heat that the spins carry is left out, and so is their scattering of phonons. That scattering would lower the lattice's part, above all where the spins are disordered. In our test at 300 K, MnF₂, MnO and MnTe, and NiO and Fe₂O₃ with a U, came out at 0.7 to 1.4 times their measured conductivities, but Cr₂O₃ at 3.4 times.", "The strongest bonds set the cubic forces' share, which says little of a loosely held atom.", "The carriers' medians are weighted by the heat that each mode carries, and that of the free path needn't be the product of the other two. These medians follow whichever modes still carry the heat, so more scattering can raise them.", "Branches are counted from the lowest at each wavevector.", "The phonons' mesh has 245 wavevectors, and a listed mode's share of the heat is that of all its equivalent wavevectors together. The modes nearest Γ also stand for the longer waves that the mesh misses, so their shares, and those of the lowest frequencies, depend on the mesh.", "Tunnelling between branches is in the conductivity, and is left out of the shares of the heat and of the medians.", "The heat capacity and the diffusivity too are the vibrations' alone.", "Wavevectors q are in the reciprocal axes of the conventional cell.", "The remaining notes are on the crystal's structure and ground state.", "Without a U, the gap in r²SCAN+rVV10 of a compound with moments on an open d shell can be several times too narrow.", "r²SCAN+rVV10 can choose the wrong magnetic order, or give one to a crystal that really has none."], "caution": "Some of these results are doubtful; see the notes after them.", "structure": {"cell": {"a": 5.451, "b": 9.987, "c": 5.693}, "sites": [["Ag", "8d", 0.1975, 0.1299, 0.0451], ["F", "4c", 0, 0.2737, 0.25], ["F", "4c", 0, 0.7997, 0.25], ["F", "8d", 0.2145, 0.4533, 0.8704]], "relaxed_in": "r²SCAN+rVV10", "starting_structure": "a calculated one from the Materials Cloud three-dimensional crystals database, as copied in the data set Massive Atomic Diversity"}, "values": {"conductivity_W_per_m_K": 1.6, "conductivity_by_axis_W_per_m_K": {"a": 1.3, "b": 1.2, "c": 2.3}, "isotopically_pure_conductivity_W_per_m_K": 1.6, "conductivity_in_100_nm_grains_W_per_m_K": 1.4, "conductivity_by_axis_within_one_100_nm_grain_W_per_m_K": {"a": 1.2, "b": 1.0, "c": 2.0}, "frequency_below_which_heat_is_carried_in_100_nm_grains_cm-1": {"50%": 46, "90%": 152}, "percent_of_heat_by_the_lowest_three_branches_in_100_nm_grains": 59, "lattice_thermal_diffusivity_mm2_per_s": 0.55, "isochoric_heat_capacity_MJ_per_m3_K": 2.87, "heat_carriers": {"median_free_path_nm": 8.8, "median_speed_km_per_s": 1.6, "median_lifetime_ps": 5.3, "percent_of_heat_capacity_that_carries_half_the_heat": 1.4}, "frequency_below_which_heat_is_carried_cm-1": {"50%": 41, "90%": 143}, "percent_of_heat_by_frequency_cm-1": {"0 to 20": 16, "20 to 40": 31, "40 to 60": 25, "60 to 80": 9, "80 to 100": 5, "100 to 120": 2, "120 to 140": 2, "140 to 160": 3, "160 to 180": 2, "180 to 200": 1, "over 200": 5}, "percent_of_heat_by_branch": {"1": 24, "2": 23, "3": 17, "4": 6, "5": 4, "6": 2, "7 to 72": 23}, "modes_that_carry_the_most_heat": [{"branch": 3, "at": "q = (0, 0, 1/7)", "equivalent_wavevectors": 2, "frequency_cm-1": 35, "speed_km_per_s": 3.9, "lifetime_ps": 11, "percent_of_heat": 3.0}, {"branch": 2, "at": "q = (0, 1/5, 1/7)", "equivalent_wavevectors": 4, "frequency_cm-1": 20, "speed_km_per_s": 2.0, "lifetime_ps": 26, "percent_of_heat": 2.8}, {"branch": 2, "at": "q = (1/7, 1/5, 1/7)", "equivalent_wavevectors": 8, "frequency_cm-1": 28, "speed_km_per_s": 1.9, "lifetime_ps": 13, "percent_of_heat": 2.5}, {"branch": 1, "at": "q = (1/7, 1/5, 1/7)", "equivalent_wavevectors": 8, "frequency_cm-1": 23, "speed_km_per_s": 2.0, "lifetime_ps": 11, "percent_of_heat": 2.3}, {"branch": 1, "at": "q = (1/7, 0, 1/7)", "equivalent_wavevectors": 4, "frequency_cm-1": 24, "speed_km_per_s": 1.9, "lifetime_ps": 18, "percent_of_heat": 1.9}, {"branch": 3, "at": "q = (0, 1/5, 0)", "equivalent_wavevectors": 2, "frequency_cm-1": 18, "speed_km_per_s": 2.7, "lifetime_ps": 18, "percent_of_heat": 1.8}, {"branch": 3, "at": "q = (1/7, 0, 0)", "equivalent_wavevectors": 2, "frequency_cm-1": 27, "speed_km_per_s": 2.8, "lifetime_ps": 11, "percent_of_heat": 1.6}, {"branch": 2, "at": "q = (1/7, 0, 0)", "equivalent_wavevectors": 2, "frequency_cm-1": 17, "speed_km_per_s": 1.9, "lifetime_ps": 24, "percent_of_heat": 1.5}], "heat_capacity_weighted_anharmonic_linewidth_percent_of_frequency": 4.4, "cubic_forces_at_classical_thermal_displacements_percent_of_harmonic": 24, "four_phonon_percent_of_heat_carrying_phonons_scattering": 12, "tunnelling_percent_of_conductivity": 22}, "ground_state": {"method": "r²SCAN+rVV10", "program": "dft", "energy_above_hull_meV_per_atom": 47, "magnetic_order": "antiferromagnetic"}, "notes_on_the_results": {"notes": ["The conductivity would be 11% higher without four-phonon scattering, and 1% lower in the relaxation-time approximation.", "Our own correction for the longest sound waves, which phono3py's mesh samples poorly, gives 10% of the conductivity.", "The grains' walls are taken to scatter every phonon. The conductivity in grains includes 0.34 W/(m K) of tunnelling, which was calculated again with the walls' scattering added to the modes' widths. The values by axis within one grain include tunnelling.", "Tunnelling isn't calculated again for the mean values without four-phonon scattering and with one isotope of each element, but is held at 0.34 W/(m K).", "By the fitted force constants, the lowest optical mode at Γ is 45 cm⁻¹, moving the atoms mostly along a, with 80% of its kinetic energy on Ag and 20% on F; and the lowest mode of the waves that double the cell, at q = (0, 1/2, 0), is 28 cm⁻¹, moving the atoms mostly along a, with 76% of its kinetic energy on Ag and 24% on F. Under 40 cm⁻¹ the fit can be off by tens of cm⁻¹, and can hide a weak instability. A mode can be low because its atoms are heavy, so these shares needn't show which atom is held most loosely.", "At 300 K its phonons are strongly damped. Heat then also shifts their frequencies, which is left out, and can change the value by a third or more.", "A separate calculation of its harmonic spectrum, by frozen waves, found no imaginary mode at its own wavevectors.", "The remaining notes are on the crystal's structure and ground state.", "The crystal's relaxation moved far from the starting structure.", "The crystal lies 47 meV per atom above another structure of this formula, a measured one (COD 1509321) in space group Pbca."]}, "run_times": {"this_property": ["Drawing of randomly displaced supercells: 2 s on 4 vCPUs (AMD EPYC).", "r²SCAN+rVV10 single point, 62 runs (spin-polarised): from 19 s (72 atoms, 2×2×2 k-mesh) to 1.8 min (120 atoms, 12 k-points) on 16 vCPUs (AMD EPYC), summing to 49 min.", "PBEsol+U single point, 4 runs (24 atoms, spin-polarised): from 12 s (18 k-points, light settings) to 18 s (36 k-points) on 4 vCPUs (AMD EPYC), summing to 59 s.", "PBEsol+U search for the lowest filling of the orbitals, 2 runs (24 atoms, 8 k-points, spin-polarised, light settings): 9 to 21 s each on 4 vCPUs (AMD EPYC).", "PBEsol+U relaxation, 2 runs (24 atoms, spin-polarised): 25 s (120 k-points, 2 steps) and 26 s (36 k-points, 10 steps) on 16 vCPUs (AMD EPYC).", "PBEsol+U single point with band energies, 3 runs (24 atoms, 120 k-points, spin-polarised): from 23 s (bands at 33 k-points) to 41 s (bands at 94 k-points) on 16 vCPUs (AMD EPYC), summing to 1.7 min.", "PBEsol+U DFPT permittivity and Born charges with their ground state (24 atoms, 64 k-points, further k-points of its own for the field's response, spin-polarised): 2.8 min on 16 vCPUs (AMD EPYC).", "phono3py and FourPhonon, phonon Boltzmann transport with three-phonon scattering and randomly sampled four-phonon processes, after a fit of force constants to given forces (24 atoms, 245 three-phonon q-points): 6.3 min on 16 vCPUs (AMD EPYC).", "Together these used 16 vCPU-hours."]}}